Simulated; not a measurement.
{"formula": "Ba2NiTaO6", "space_group": "Fm-3m", "property": "optical response and colour of a metal", "method": {"name": "r²SCAN+U (U = 2.4 eV on Ni)", "program": "dft", "known_error": "In our tests on 21 metals, its reflectance near 633 nm missed the measured one by 4 percentage points in the median, but by 19 to 28 in copper, TiN and AuAl₂, and in an earlier test by 38 in VN."}, "notes": ["The spectrum is that of independent particles, without local fields or spin–orbit coupling. The free electrons' damping isn't calculated, but taken as 0.1 eV. The transitions between bands are smeared by 0.1 eV, and their lifetimes, which would smooth peaks and dips, are left out.", "A reflectance is a flat surface's at normal incidence, and the colour is that of its mirror reflection in daylight. They and ε are means over polarisations. The film is free-standing and has that mean ε, and the sunlight is AM1.5G. The sphere is far smaller than the wavelength, and a value for a range is a mean over photon energy. The dip is the lowest clear local minimum from 390 to 750 nm, and its place is only rough.", "These are the figures of the magnetic order that is given, and can change much with that order. The plasma energy and colour can be far off if the moments are false.", "The lowest plasmon is taken as the first energy at which ε₁ rises through zero with an ε₂ under 2, or under 5 if that zero is sharp. The strongest peak of energy loss can lie far higher.", "The remaining notes are on the crystal's structure and ground state.", "r²SCAN+U can choose the wrong magnetic order, or give one to a crystal that really has none."], "caution": "The crystal's structure or ground state is in some doubt; see the notes after the results.", "structure": {"cell": {"a": 8.065}, "sites": [["Ba", "8c", 0.25, 0.25, 0.25], ["Ni", "4a", 0, 0, 0], ["Ta", "4b", 0.5, 0.5, 0.5], ["O", "24e", 0.2534, 0, 0]], "relaxed_in": "r²SCAN+U (U = 2.4 eV on Ni)", "starting_structure": "a calculated one from the Alexandria database"}, "values": {"unscreened_plasma_energy_of_free_electrons_eV": 2.61, "lowest_plasmon_eV": 1.77, "interband_onset_eV": null, "width_of_clear_window_above_plasmon_eV": 2.34, "reflectance_percent": {"450 nm": 8, "550 nm": 5, "633 nm": 1, "650 nm": 1}, "permittivity_at_633_nm": {"ε1": 1.2, "ε2": 0.35}, "dip_in_reflectance": {"wavelength_nm": 640, "reflectance_percent": 1}, "interband_ε2": {"0.5 eV": 18, "0.75 eV": 9.2, "1 eV": 4.4, "1.25 eV": 3.1, "1.5 eV": 1.9, "2 eV": 0.26, "3 eV": 0.34, "5 eV": 0.78}, "colour_CIELAB": {"L*": 26, "a*": -7, "b*": -15, "C*": 16}, "sunlight_absorbed_by_an_opaque_piece_percent": 70, "daylight_through_a_10_nm_film_percent": 94, "absorption_of_a_small_sphere_in_water_um2_per_um3": {"400 to 700 nm": 3.5, "700 to 1350 nm": 29}, "mean_interband_ε2_from_800_to_2500_nm": 6.0}, "ground_state": {"method": "r²SCAN+U", "program": "dft", "energy_above_hull_meV_per_atom": 68, "magnetic_order": "ferromagnetic"}, "notes_on_the_results": {"notes": ["With the transitions between bands, the lowest plasmon lies at 1.77 eV, where the mean ε₁ rises through zero and ε₂, with the free electrons' part, is 0.81.", "Up to 8 eV, the mean ε₂ of the transitions between bands has local peaks of 0.48 at 2.5 eV, 1.4 at 4.2 eV and 10 at 6.0 eV. It is already over 1 at 0.3 eV, the lowest energy that is looked at, so no onset is given. But it falls under 1 higher up. Counting only energies below 5 eV, it stays there longest from 1.71 eV, and that stretch ends at 4.11 eV. It stays under 1 from the plasmon up to 4.11 eV, which is a clear window of 2.34 eV.", "Between 0.5 and 5 eV, a small sphere of it in water absorbs with its most prominent peak at 1.36 eV, where its cross-section for each volume is 46 μm² per μm³ and ε is −2.3 + 2.6i. The sphere's plasmon needs ε₁ near −3.5 and a small ε₂.", "The remaining notes are on the crystal's structure and ground state.", "The crystal comes out as a metal with its U, which suits insulators: a U favours moments, and an order of charges or orbitals that would open a gap can be missed."]}, "run_times": {"this_property": ["r²SCAN+U single point with independent-particle optics (10 atoms, 9×9×9 k-mesh, 107 bands, k·p interpolation between the k-points, spin-polarised): 2.4 min on 4 vCPUs (Intel Xeon)."]}}